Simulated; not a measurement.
{"material": "amorphous SiO₂/largely crystalline HfO₂ with an oxide layer of 75% Sn and 25% Ge", "family": "dipole layers between amorphous silica and largely crystalline hafnia", "design": {"dopant": "Sn", "codopant": "Ge", "share": 25}, "added_cations_1e14_per_cm2": {"Ge": 1.81, "Sn": 5.44}, "method": "Learned potentials made this structure. NEP89 quenched the two films, and PET-MAD relaxed them, and then, with every mass set to 25 u, melted the middle of the stack at 5000 K, held it at 3200 K for 4.5 ps, cooled it to 1400 K in 9 ps and then to 100 K, and relaxed it. r²SCAN at 500 eV (PAW, Γ point, dipole correction) then relaxed it for up to 12 steps, towards 0.12 eV/Å. Atoms tagged 0 stayed where the potentials put them, and those tagged 2 moved as one body. The undoped stacks' and crystalline oxides' values were calculated beforehand in the DFT code, with the same PAW files. A threshold shift is the vacuum step of a blank, which is the same stack with a layer of HfO₂, less this stack's.", "check_against_measurements": "This method missed its check: for six elements, differences between mean shifts were 0.32 V off, where 0.25 was allowed and predicting no change gives 0.44. That supports a large change's direction, and not its size. The other quantities are unchecked. No measured shift was compared for Ge. No measured shift was compared for Sn.", "limits": "There is no silicon channel, gate metal or fixed charge, and the layer was put at the interface by hand. The potentials have no explicit long-range electrostatics. PET-MAD's energies favour large dipoles more than r²SCAN's do, so it probably exaggerates differences between layers. The slab's free faces can set its gap. The melt's height is fixed by an assumed volume for each oxide, which the added thickness mostly repeats.", "note": "This is one small glass. Its step scatters from glass to glass by 0.6 to 1.2 V, depending on the layer, so only the mean of many is a prediction. A state's shares are as the DFT code divides it among the atoms, and another division would give other shares.", "zero_of_the_shifts": "The blank only adds HfO₂ to HfO₂, which should shift nothing, yet its vacuum step lies 0.26 ± 0.05 V from that of the stack with no layer, for an unknown cause. So the zero of these shifts is unsure by about that much, and those from the blank were mostly more negative than the measured ones.", "threshold_shift_of_all_cells_V": {"mean": 0.03, "standard_error": 0.074, "cells": 123, "mean_from_the_stack_with_no_layer": 0.295}, "r2SCAN": {"vacuum_step_hafnia_less_silica_eV": -2.283, "slab_gap_eV": 1.122, "highest_filled_state_shares": {"O": 0.93, "Si": 0.06, "Hf": 0.0, "Sn": 0.0, "Ge": 0.01}, "lowest_empty_state_shares": {"O": 0.58, "Si": 0.03, "Hf": 0.05, "Sn": 0.33, "Ge": 0.01}, "threshold_shift_V": 0.454, "largest_force_left_eV_per_angstrom": 0.119, "dopants": {"Ge": {"effective_coordination_number": 3.98, "oxygen_bond_angstrom": 1.752, "share_of_its_oxygens_on_Si": 0.43, "share_of_its_oxygens_on_Hf": 0.14}, "Sn": {"effective_coordination_number": 4.94, "oxygen_bond_angstrom": 2.027, "share_of_its_oxygens_on_Si": 0.44, "share_of_its_oxygens_on_Hf": 0.48}}, "Si_O_Si_bridges": 39, "oxygens_on_one_Si": 17, "O_O_bonds": 0}, "structure_from_the_learned_potentials": {"cell_angstrom": [10.5, 10.5, 29.0], "elements": "O O Si O O Si O O O O Si Si O Si O O Si Si Si O Si O O O Si Si O O O O Si Si O O O O Si O O O O O Si O Si Si O Si O O O O Si O O O O O O O O Si O Si Si Si O O Si O O O O O Hf O O O O O O Hf Hf Hf Hf O Hf Hf O O O O O O O Hf O Hf O O O O O O Hf O Hf Hf O O Hf O Hf O O O O O Hf Hf Hf O O Hf O O O Hf O O O Hf Hf O O Hf O O O O Hf Hf O O Sn O O O O Sn O O Ge O Ge O Sn O O O Sn O Sn O O O O Sn", "tags": "100111001101111001110010100101000110100000010100001100010110011111110101211221212111122111112222212112211222112221221111111122221112212212112222111111111111111111111111", "positions_angstrom": [[1.552, 5.062, 17.65], [4.109, 6.675, 7.348], [1.584, 4.051, 7.872], [9.881, 0.755, 11.427], [8.287, 4.046, 9.487], [1.575, 6.2, 14.337], [2.352, 7.379, 5.595], [8.678, 5.124, 7.488], [3.611, 2.066, 9.981], [8.824, 6.55, 13.354], [1.629, 8.667, 6.316], [2.861, 8.209, 16.083], [1.608, 7.24, 15.603], [1.322, 9.11, 9.372], [5.889, 9.004, 16.713], [1.655, 8.47, 7.942], [7.398, 9.168, 8.404], [2.044, 8.203, 12.021], [9.314, 0.366, 9.897], [5.367, 5.799, 12.787], [3.836, 0.393, 6.173], [2.869, 3.189, 7.404], [3.598, 8.618, 12.004], [0.127, 3.354, 7.707], [5.131, 4.288, 12.129], [7.943, 5.652, 6.124], [7.91, 9.407, 5.304], [10.369, 9.705, 9.41], [6.96, 10.434, 7.484], [1.585, 7.951, 10.485], [5.672, 6.67, 7.768], [6.789, 10.482, 5.864], [5.194, 10.15, 5.623], [2.326, 10.358, 9.656], [1.125, 9.319, 12.698], [5.534, 3.272, 6.53], [7.875, 2.846, 15.332], [0.074, 8.82, 5.828], [6.182, 8.06, 8.464], [6.534, 6.389, 6.437], [7.602, 4.289, 5.252], [2.514, 9.981, 5.921], [3.943, 3.288, 6.174], [4.846, 10.254, 10.287], [9.007, 8.393, 6.03], [4.822, 9.691, 11.871], [3.984, 0.674, 7.779], [2.973, 6.073, 6.342], [8.116, 2.613, 7.155], [3.692, 1.853, 5.419], [6.651, 7.08, 14.672], [1.85, 4.166, 9.51], [9.042, 3.619, 8.003], [3.614, 4.779, 5.52], [7.008, 1.477, 5.219], [6.164, 4.035, 10.947], [8.846, 6.849, 5.478], [1.852, 6.837, 12.888], [4.588, 5.26, 16.401], [8.65, 8.45, 7.629], [5.913, 5.393, 8.736], [3.755, 0.505, 9.373], [0.256, 5.287, 14.442], [9.16, 5.628, 14.662], [3.034, 3.474, 10.268], [7.052, 4.987, 9.924], [6.282, 2.644, 15.637], [6.26, 10.439, 14.56], [7.038, 2.917, 5.989], [7.936, 9.873, 9.779], [1.665, 5.462, 7.093], [6.171, 8.821, 12.151], [0.285, 5.932, 23.774], [2.559, 9.753, 15.871], [2.269, 4.349, 19.608], [7.925, 7.673, 21.766], [5.205, 0.678, 21.961], [8.291, 1.707, 14.224], [7.97, 2.421, 23.72], [3.778, 9.355, 19.993], [0.28, 2.432, 23.78], [7.503, 7.945, 16.374], [2.326, 7.765, 19.57], [10.254, 6.108, 18.186], [5.194, 5.591, 18.412], [0.278, 9.434, 23.781], [6.678, 4.172, 23.347], [7.554, 7.518, 19.716], [3.724, 0.764, 18.14], [6.542, 6.919, 17.903], [8.781, 2.547, 16.607], [6.47, 5.776, 20.072], [7.925, 4.17, 21.762], [7.97, 9.418, 23.726], [5.204, 4.177, 21.957], [1.427, 7.683, 23.352], [10.455, 0.68, 21.964], [2.35, 0.801, 19.604], [2.675, 7.689, 21.765], [3.786, 2.364, 20.181], [4.462, 0.508, 12.751], [7.925, 0.669, 21.768], [5.204, 7.68, 21.959], [6.552, 2.4, 20.116], [5.168, 2.351, 18.662], [10.453, 7.682, 21.965], [4.089, 2.428, 22.247], [6.676, 7.673, 23.35], [9.011, 0.6, 18.286], [6.25, 0.767, 18.195], [1.425, 0.682, 23.355], [7.974, 5.917, 23.721], [9.341, 2.427, 22.249], [6.498, 9.26, 19.687], [5.528, 2.426, 23.774], [2.721, 9.434, 23.725], [3.714, 3.833, 18.154], [0.951, 0.535, 17.749], [7.827, 4.125, 19.693], [10.208, 9.474, 18.523], [10.096, 2.328, 18.046], [3.434, 2.112, 15.407], [3.434, 7.991, 17.674], [7.629, 0.621, 19.712], [2.676, 4.18, 21.761], [2.726, 5.932, 23.716], [2.723, 2.435, 23.723], [9.343, 5.926, 22.248], [8.855, 7.876, 18.123], [8.222, 4.3, 14.663], [3.74, 5.996, 19.858], [9.339, 9.429, 22.252], [6.674, 0.672, 23.352], [9.022, 9.396, 20.179], [5.532, 5.926, 23.771], [4.093, 5.929, 22.243], [9.039, 6.028, 20.022], [10.455, 4.177, 21.963], [1.151, 6.018, 19.886], [1.237, 9.567, 19.9], [1.43, 4.18, 23.35], [4.088, 9.43, 22.25], [5.528, 9.425, 23.778], [2.676, 0.686, 21.768], [4.982, 9.599, 18.3], [9.428, 4.266, 18.35], [9.312, 1.711, 9.099], [9.082, 6.346, 16.14], [5.075, 3.265, 13.307], [1.706, 0.977, 15.773], [2.839, 5.135, 14.565], [7.41, 6.335, 10.768], [7.984, 0.02, 14.619], [8.589, 9.591, 15.996], [10.341, 10.472, 12.901], [8.844, 9.637, 13.352], [4.839, 6.185, 14.703], [0.479, 0.938, 14.228], [6.371, 3.993, 18.208], [9.066, 2.396, 20.053], [5.142, 1.562, 14.332], [3.617, 4.359, 11.419], [7.131, 7.163, 12.552], [3.964, 7.875, 14.956], [1.275, 2.573, 19.437], [0.887, 7.845, 18.106], [1.142, 2.773, 16.479], [2.763, 4.012, 16.315]]}, "structure_after_r2SCAN": {"cell_angstrom": [10.5, 10.5, 29.0], "elements": "O O Si O O Si O O O O Si Si O Si O O Si Si Si O Si O O O Si Si O O O O Si Si O O O O Si O O O O O Si O Si Si O Si O O O O Si O O O O O O O O Si O Si Si Si O O Si O O O O O Hf O O O O O O Hf Hf Hf Hf O Hf Hf O O O O O O O Hf O Hf O O O O O O Hf O Hf Hf O O Hf O Hf O O O O O Hf Hf Hf O O Hf O O O Hf O O O Hf Hf O O Hf O O O O Hf Hf O O Sn O O O O Sn O O Ge O Ge O Sn O O O Sn O Sn O O O O Sn", "tags": "100111001101111001110010100101000110100000010100001100010110011111110101211221212111122111112222212112211222112221221111111122221112212212112222111111111111111111111111", "positions_angstrom": [[1.33, 4.95, 17.501], [4.109, 6.675, 7.348], [1.584, 4.051, 7.872], [9.799, 0.678, 11.428], [8.303, 4.07, 9.485], [1.401, 6.054, 14.201], [2.352, 7.379, 5.595], [8.678, 5.124, 7.488], [3.624, 2.033, 9.964], [8.704, 6.504, 13.34], [1.629, 8.667, 6.316], [2.681, 8.045, 15.953], [1.42, 7.099, 15.466], [1.261, 9.136, 9.338], [5.676, 8.887, 16.6], [1.655, 8.47, 7.942], [7.398, 9.168, 8.404], [1.933, 8.104, 11.956], [9.268, 0.406, 9.859], [5.308, 5.684, 12.724], [3.836, 0.393, 6.173], [2.869, 3.189, 7.404], [3.503, 8.457, 11.909], [0.127, 3.354, 7.707], [5.11, 4.174, 12.06], [7.943, 5.652, 6.124], [7.91, 9.407, 5.304], [10.341, 9.8, 9.292], [6.96, 10.434, 7.484], [1.403, 7.948, 10.441], [5.672, 6.67, 7.768], [6.789, 10.482, 5.864], [5.194, 10.15, 5.623], [2.303, 10.341, 9.673], [1.09, 9.234, 12.72], [5.534, 3.272, 6.53], [7.708, 2.727, 15.172], [0.074, 8.82, 5.828], [6.182, 8.06, 8.464], [6.534, 6.389, 6.437], [7.602, 4.289, 5.252], [2.514, 9.981, 5.921], [3.943, 3.288, 6.174], [4.802, 10.181, 10.265], [9.007, 8.393, 6.03], [4.697, 9.572, 11.815], [3.984, 0.674, 7.779], [2.973, 6.073, 6.342], [8.116, 2.613, 7.155], [3.692, 1.853, 5.419], [6.478, 6.978, 14.594], [1.852, 4.164, 9.5], [9.042, 3.619, 8.003], [3.614, 4.779, 5.52], [7.008, 1.477, 5.219], [6.148, 3.965, 10.886], [8.846, 6.849, 5.478], [1.687, 6.707, 12.766], [4.403, 5.108, 16.266], [8.65, 8.45, 7.629], [5.913, 5.393, 8.736], [3.731, 0.473, 9.359], [0.09, 5.127, 14.343], [9.006, 5.496, 14.575], [3.022, 3.43, 10.23], [7.036, 4.955, 9.901], [6.137, 2.497, 15.556], [6.146, 10.308, 14.482], [7.038, 2.917, 5.989], [7.915, 9.877, 9.778], [1.665, 5.462, 7.093], [6.066, 8.744, 12.112], [0.004, 5.793, 23.626], [2.42, 9.602, 15.801], [2.007, 4.231, 19.466], [7.644, 7.534, 21.618], [4.924, 0.539, 21.813], [8.114, 1.6, 14.053], [7.688, 2.283, 23.572], [3.513, 9.233, 19.842], [-0.001, 2.293, 23.631], [7.29, 7.853, 16.265], [2.063, 7.619, 19.429], [10.0, 5.97, 18.009], [4.954, 5.479, 18.288], [-0.003, 9.296, 23.633], [6.396, 4.034, 23.199], [7.3, 7.388, 19.572], [3.47, 0.634, 17.976], [6.32, 6.781, 17.758], [8.653, 2.434, 16.42], [6.203, 5.653, 19.944], [7.644, 4.032, 21.614], [7.688, 9.279, 23.578], [4.923, 4.039, 21.809], [1.146, 7.544, 23.204], [10.174, 0.541, 21.815], [2.104, 0.66, 19.459], [2.394, 7.55, 21.617], [3.546, 2.201, 20.03], [4.273, 0.354, 12.725], [7.644, 0.531, 21.619], [4.923, 7.542, 21.811], [6.303, 2.27, 19.967], [4.934, 2.23, 18.515], [10.172, 7.544, 21.817], [3.808, 2.29, 22.098], [6.395, 7.534, 23.202], [8.786, 0.489, 18.16], [6.002, 0.632, 18.06], [1.144, 0.544, 23.207], [7.693, 5.778, 23.572], [9.059, 2.288, 22.101], [6.233, 9.122, 19.543], [5.247, 2.287, 23.626], [2.44, 9.295, 23.577], [3.475, 3.717, 18.027], [0.735, 0.391, 17.614], [7.578, 3.998, 19.546], [9.964, 9.341, 18.369], [9.887, 2.2, 17.905], [3.283, 1.99, 15.297], [3.232, 7.796, 17.549], [7.386, 0.495, 19.564], [2.395, 4.042, 21.613], [2.445, 5.794, 23.568], [2.442, 2.297, 23.575], [9.061, 5.788, 22.1], [8.611, 7.76, 17.99], [8.022, 4.202, 14.53], [3.481, 5.855, 19.741], [9.057, 9.291, 22.104], [6.393, 0.534, 23.204], [8.761, 9.262, 20.028], [5.251, 5.788, 23.623], [3.812, 5.791, 22.095], [8.774, 5.898, 19.871], [10.173, 4.039, 21.815], [0.89, 5.879, 19.751], [0.981, 9.426, 19.756], [1.149, 4.041, 23.202], [3.807, 9.291, 22.102], [5.246, 9.287, 23.63], [2.394, 0.548, 21.62], [4.729, 9.477, 18.161], [9.207, 4.122, 18.237], [9.274, 1.777, 9.134], [8.915, 6.177, 16.071], [5.053, 3.128, 13.22], [1.582, 0.834, 15.7], [2.658, 4.981, 14.429], [7.381, 6.293, 10.765], [7.869, -0.09, 14.499], [8.437, 9.472, 15.896], [10.248, 10.327, 12.848], [8.739, 9.485, 13.27], [4.686, 6.042, 14.585], [0.287, 0.781, 14.229], [6.131, 3.877, 18.078], [8.805, 2.264, 19.916], [5.008, 1.424, 14.241], [3.592, 4.286, 11.4], [7.028, 7.105, 12.51], [3.781, 7.712, 14.823], [1.038, 2.438, 19.312], [0.646, 7.706, 17.962], [0.998, 2.625, 16.391], [2.56, 3.895, 16.18]]}, "run_times": ["melt and quench of 2 cells with the learned potential PET-MAD, 64 runs (168 atoms): 3,478 to 8,667 s each on 4 vCPUs (AMD EPYC).", "r²SCAN relaxation, 128 runs (168 atoms): 98 to 833 s each on 16 vCPUs (AMD EPYC, Intel Xeon).", "HSE06 single point, 4 runs (168 atoms): 520 to 907 s each on 16 vCPUs (AMD EPYC, Intel Xeon)."]}